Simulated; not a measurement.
{"formula": "Cs3RbTl2I6", "space_group": "C2/m", "property": "relaxed structure and formation energy", "method": {"name": "r²SCAN+rVV10", "program": "our DFT code"}, "notes": ["A learned potential took the relaxation's first steps, and DFT finished it. No distortion of lower symmetry was looked for, except any that an order of spins or orbitals brings, so the crystal may be unstable against one.", "The values with spin–orbit coupling rest on a further run, with no atom moved. All the others leave it out. In our tests on six compounds, our DFT code and VASP differed by 0.01 eV per atom on average in the coupling's effect on the formation energy.", "The hull is built from a list of measured and predicted phases of these elements, in the same method. Most of those were relaxed by a learned potential and then loosely by DFT, which in a few left the potential's cell as it was.", "Without spin–orbit coupling, which lowers free atoms of Tl, Pb, Bi and Po, the cohesive energy is too high.", "A label such as Cs1 counts that element's sites, in the structure's order.", "The formation energy is relative to bcc Cs, bcc Rb, hcp Tl and solid I₂.", "Our list of phases has no other structure of this formula, so none was compared.", "Without spin–orbit coupling, the gap in r²SCAN+rVV10 of a halide of Tl or Pb is typically about 10% too narrow.", "With spin–orbit coupling a gap in r²SCAN+rVV10 is usually too narrow, so it needn't be nearer the real one than the gap without."], "structure": {"cell": {"a": 8.99, "b": 15.574, "c": 9.064, "beta": 109.32}, "sites": [["Cs", "2a", 0, 0, 0], ["Cs", "4g", 0, 0.3354, 0], ["Rb", "2d", 0, 0.5, 0.5], ["Tl", "4h", 0, 0.1675, 0.5], ["I", "4i", 0.2343, 0, 0.725], ["I", "8j", 0.2463, 0.3298, 0.7275]], "relaxed_in": "r²SCAN+rVV10", "before_relaxation": {"source": "a calculated one from the Alexandria database", "space_group": "C2/m", "cell": {"a": 9.22, "b": 15.972, "c": 9.228, "beta": 109.46}, "sites": [["Cs", "2a", 0, 0, 0], ["Cs", "4g", 0, 0.3343, 0], ["Rb", "2d", 0, 0.5, 0.5], ["Tl", "4h", 0, 0.1669, 0.5], ["I", "4i", 0.2359, 0, 0.7284], ["I", "8j", 0.2463, 0.3297, 0.7281]]}}, "values": {"formation_energy_eV_per_atom": -1.39, "energy_above_hull_meV_per_atom": 37, "cohesive_energy_eV_per_atom": 2.77, "band_gap_eV": 3.75, "gap_is_direct": false, "least_direct_gap_eV": 3.76, "density_g_per_cm3": 4.59, "volume_Å3_per_atom": 49.9, "magnetic_order": "none", "formation_energy_with_spin_orbit_eV_per_atom": -1.353, "band_gap_with_spin_orbit_eV": 3.4, "least_direct_gap_with_spin_orbit_eV": 3.41, "dimensions_of_bonding": 3, "is_polar": false, "nearest_neighbours_Å": {"Tl–I": 3.54, "Rb–I": 3.62, "Cs–I": 3.76}, "neighbours": {"Cs1": "6 I (2 at 3.76 and 4 at 3.82 Å) [CsI₆ octahedron, angles 85 to 95°]", "Cs2": "6 I (2 at 3.77, 2 at 3.81 and 2 at 3.82 Å) [CsI₆ octahedron, angles 85 to 96°]", "Rb": "6 I (2 at 3.62 and 4 at 3.63 Å) [RbI₆ octahedron, angles 86 to 94°]", "Tl": "6 I (4 at 3.54 and 2 at 3.55 Å) [TlI₆ octahedron, angles 85 to 93°]", "I1": "2 Tl at 3.54 Å, 1 Rb at 3.62 Å and 3 Cs (1 at 3.76 and 2 at 3.81 Å)", "I2": "2 Tl at 3.54 and 3.55 Å, 1 Rb at 3.63 Å and 3 Cs (1 at 3.77 and 2 at 3.82 Å)"}, "lowest_mixture_of_other_formulas": [{"formula": "CsI", "space_group": "Pm-3m", "share_of_atoms": 0.5, "formation_energy_eV_per_atom": -1.802, "structure_is_from": "the Materials Project"}, {"formula": "TlI", "space_group": "Cmcm", "share_of_atoms": 0.333, "formation_energy_eV_per_atom": -0.724, "structure_is_from": "the Materials Project"}, {"formula": "RbI", "space_group": "Fm-3m", "share_of_atoms": 0.167, "formation_energy_eV_per_atom": -1.71, "structure_is_from": "the Materials Project"}], "energy_above_that_mixture_meV_per_atom": 37}, "notes_on_the_results": {"notes": ["Through its 6 I, Tl shares edges with 3 Tl. That count leaves out Cs and Rb.", "No moments survive from a start with parallel spins.", "The band gap is indirect, from a point near k = (0.13, 0, −0.24) to the zone-boundary point k = (0, 0, 0.5). At their nearest, the two edges' k-points lie 0.24 Å⁻¹ apart. The least direct gap lies at the zone-boundary point k = (0, 0, 0.5). Here k is in the reciprocal axes of the conventional cell."], "on_the_method": {"known_error": "On compounds with a large volume per atom in our tests, it missed measured formation enthalpies by 0.06 eV per atom and volumes by 1.7% on average. Its competing phases and elements may have used any of our builds. Put on one zero, their energies agreed within 0.13 meV per atom in nine of ten, but about one magnetic run in fifty ended in another state."}}, "run_times": {"relaxation_and_ground_state": ["The learned potential PET-MAD, first guess at the structure, which DFT may not use (12 atoms): 9 s on 4 vCPUs (AMD EPYC).", "Our DFT code, r²SCAN+rVV10 single point (12 atoms, 3×3×3 k-mesh, spin-polarised): 12 s on 16 vCPUs (Intel Xeon).", "Our DFT code, r²SCAN+rVV10 single point (12 atoms, 18 k-points): 22 s on 4 vCPUs (Intel Xeon).", "Our DFT code, r²SCAN+rVV10 relaxation, 2 runs (12 atoms): 7 s (80 k-points, 2 steps) and 14 s (3×3×3 k-mesh, 5 steps) on 16 vCPUs.", "Our DFT code, r²SCAN+rVV10 single point with band energies, 4 runs (12 atoms, 3×3×3 k-mesh): from 8 s (bands at 21 k-points) to 15 s (bands at 17 k-points) on 16 vCPUs, summing to 46 s.", "Our DFT code, r²SCAN+rVV10+SOC single point with band energies, 2 runs (12 atoms, 18 k-points): 9 s (bands at 11 k-points) and 26 s (with a search for the band edges over many further k-points) on 16 vCPUs.", "Together these used 32 vCPU-minutes."]}}